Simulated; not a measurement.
{"formula": "La3ZnGa2", "space_group": "P-3m1", "property": "plasma frequency and Fermi velocity", "method": {"name": "r²SCAN", "program": "The DFT code and BoltzTraP2 26.3.1", "known_error": "In our tests on 28 metals, its plasma frequencies missed the measured ones by 13% in the median and were mostly too high, most of all in the magnets Fe and FeSn, at 1.7 and 2.6 times the measured."}, "notes": ["BoltzTraP2 interpolated the bands from 12219 irreducible k-points. The sums over the Fermi surface are at 300 K, without spin–orbit coupling. The plasma frequency is Drude's, unscreened. All electrons are taken to have one mean free path λ, which isn't calculated. Correlations that make electrons heavier are left out."], "values": {"plasma_frequency_eV": 2.89, "rms_fermi_velocity_1e5_m_per_s": 3.14, "resistivity_times_mean_free_path_1e-16_ohm_m2": 25.0, "lowest_plasma_frequency_eV": 2.86, "highest_plasma_frequency_eV": 2.96, "resistivity_times_mean_free_path_along_best_axis_1e-16_ohm_m2": 23.3, "resistivity_times_mean_free_path_along_worst_axis_1e-16_ohm_m2": 26.0}, "structure": {"cell": {"a": 5.334, "c": 13.062}, "sites": [["La", "2c", 0, 0, 0.2491], ["La", "2d", "1/3", "2/3", 0.0816], ["La", "2d", "1/3", "2/3", 0.582], ["Zn", "2d", "1/3", "2/3", 0.3308], ["Ga", "1a", 0, 0, 0], ["Ga", "1b", 0, 0, 0.5], ["Ga", "2d", "1/3", "2/3", 0.8274]], "relaxed_in": "r²SCAN", "starting_structure": "a calculated one from the Alexandria database"}, "ground_state": {"method": "r²SCAN", "program": "dft", "energy_above_hull_meV_per_atom": 41, "magnetic_order": "none"}, "notes_on_the_results": {"notes": ["The plasma frequency is 2.86 eV in the ab plane and 2.96 along c, with a root mean square of 2.89. On their own k-mesh, these sums have 0.87 states per eV and atom at the Fermi level.", "The resistivity times λ is 26.0 × 10⁻¹⁶ Ω m² in the ab plane and 23.3 along c, with a harmonic mean of 25.0."]}, "run_times": {"this_property": ["r²SCAN single point with band energies (12 atoms, 144 k-points, bands at 31 k-points): 26 s on 4 vCPUs (AMD EPYC).", "r²SCAN single point with band energies, 19 runs (12 atoms, 144 k-points): from 10 s (bands at 78 k-points) to 1.9 min (bands at 2,037 k-points) on 16 vCPUs (AMD EPYC), summing to 20 min.", "BoltzTraP2, band interpolation and Boltzmann transport, 5 runs (12 atoms): from 4 s (8 bands, 31 irreducible k-points) to 15 s (9 bands, 1,429 irreducible k-points) on 4 vCPUs (AMD EPYC), summing to 37 s.", "BoltzTraP2, band interpolation and Boltzmann transport, 2 runs (12 atoms, 9 bands): 70 s (4,288 irreducible k-points) and 10 min (12,219 irreducible k-points) on 32 vCPUs.", "Together these used 12 vCPU-hours."]}}